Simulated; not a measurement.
{"material": "amorphous SiO₂/largely crystalline HfO₂ with an oxide layer of 75% Li and 25% Na", "family": "dipole layers between amorphous silica and largely crystalline hafnia", "design": {"dopant": "Li", "codopant": "Na", "share": 25}, "added_cations_1e14_per_cm2": {"Li": 5.44, "Na": 1.81}, "method": "Learned potentials made this structure. NEP89 quenched the two films, and PET-MAD relaxed them, and then, with every mass set to 25 u, melted the middle of the stack at 5000 K, held it at 3200 K for 4.5 ps, cooled it to 1400 K in 9 ps and then to 100 K, and relaxed it. r²SCAN at 500 eV (PAW, Γ point, dipole correction) then relaxed it for up to 12 steps, towards 0.12 eV/Å. Atoms tagged 0 stayed where the potentials put them, and those tagged 2 moved as one body. The undoped stacks' and crystalline oxides' values were calculated beforehand in the DFT code, with the same PAW files. A threshold shift is the vacuum step of a blank, which is the same stack with a layer of HfO₂, less this stack's.", "check_against_measurements": "This method missed its check: for six elements, differences between mean shifts were 0.32 V off, where 0.25 was allowed and predicting no change gives 0.44. That supports a large change's direction, and not its size. The other quantities are unchecked. No measured shift was compared for Li. No measured shift was compared for Na.", "limits": "There is no silicon channel, gate metal or fixed charge, and the layer was put at the interface by hand. The potentials have no explicit long-range electrostatics. PET-MAD's energies favour large dipoles more than r²SCAN's do, so it probably exaggerates differences between layers. The slab's free faces can set its gap. The melt's height is fixed by an assumed volume for each oxide, which the added thickness mostly repeats.", "note": "This is one small glass. Its step scatters from glass to glass by 0.6 to 1.2 V, depending on the layer, so only the mean of many is a prediction. A state's shares are as the DFT code divides it among the atoms, and another division would give other shares.", "zero_of_the_shifts": "The blank only adds HfO₂ to HfO₂, which should shift nothing, yet its vacuum step lies 0.26 ± 0.05 V from that of the stack with no layer, for an unknown cause. So the zero of these shifts is unsure by about that much, and those from the blank were mostly more negative than the measured ones.", "threshold_shift_of_all_cells_V": {"mean": -1.028, "standard_error": 0.078, "cells": 127, "mean_from_the_stack_with_no_layer": -0.762}, "r2SCAN": {"vacuum_step_hafnia_less_silica_eV": 0.413, "slab_gap_eV": 3.595, "highest_filled_state_shares": {"Si": 0.0, "O": 0.9, "Hf": 0.04, "Li": 0.04, "Na": 0.01}, "lowest_empty_state_shares": {"Si": 0.16, "O": 0.65, "Hf": 0.14, "Li": 0.04, "Na": 0.02}, "threshold_shift_V": -1.957, "largest_force_left_eV_per_angstrom": 0.164, "dopants": {"Li": {"effective_coordination_number": 2.99, "oxygen_bond_angstrom": 1.949, "share_of_its_oxygens_on_Si": 0.44, "share_of_its_oxygens_on_Hf": 0.56}, "Na": {"effective_coordination_number": 4.13, "oxygen_bond_angstrom": 2.342, "share_of_its_oxygens_on_Si": 0.5, "share_of_its_oxygens_on_Hf": 0.6}}, "Si_O_Si_bridges": 45, "oxygens_on_one_Si": 6, "O_O_bonds": 0}, "structure_from_the_learned_potentials": {"cell_angstrom": [10.5, 10.5, 28.0], "elements": "Si O Si Si Si O O O O Si O O Si O O O O O Si O O Si O O Si Si O Si O Si O O O O Si O O Si O Si O O O Si Si O Si Si Si O Si O O O Si O O O O O O O O Si O O O O O Si O O Hf O Hf O O O O O O Hf O O O Hf Hf O Hf O O Hf Hf Hf O O Hf O Hf O O Hf Hf Hf O Hf O O O Hf O O Hf Hf Hf O O O O O O Hf O O Hf O O O O O O O O O O Hf O O Hf Hf O O O O Li Li O Li Na Na Li O O O Li Li", "tags": "000010011100010000011100110110011101101110000110110000111001101111001000221212122212212122222111211121122122221122122121122111222221111112111111111111111111", "positions_angstrom": [[8.664, 9.329, 6.491], [10.185, 8.838, 6.43], [7.684, 6.596, 6.344], [7.259, 2.282, 8.77], [7.864, 8.853, 11.942], [2.057, 10.131, 6.412], [5.978, 1.662, 7.976], [2.82, 5.618, 11.882], [4.546, 7.555, 12.226], [2.778, 2.354, 9.361], [9.453, 3.037, 5.497], [3.985, 9.291, 7.887], [4.941, 5.082, 6.517], [10.102, 10.238, 9.782], [10.035, 4.465, 7.746], [1.264, 8.725, 8.476], [8.048, 9.364, 8.011], [1.68, 3.224, 8.544], [7.469, 8.053, 8.811], [3.917, 10.066, 12.94], [3.627, 7.284, 9.798], [3.27, 0.7, 13.986], [6.226, 5.941, 6.001], [8.746, 0.332, 5.881], [5.214, 4.385, 9.459], [3.973, 6.455, 11.156], [8.416, 2.32, 7.655], [9.27, 0.71, 10.763], [4.15, 3.196, 9.592], [5.539, 1.998, 6.431], [4.389, 0.881, 6.16], [0.333, 6.058, 12.505], [10.314, 7.565, 10.294], [8.013, 1.504, 10.01], [3.386, 0.126, 7.202], [2.285, 1.928, 10.825], [0.507, 5.003, 10.15], [2.026, 5.938, 6.365], [8.655, 10.282, 11.95], [4.85, 9.157, 12.0], [6.754, 3.755, 9.318], [6.88, 1.986, 5.508], [7.811, 8.13, 5.743], [4.512, 8.522, 9.189], [0.859, 4.606, 8.66], [10.267, 1.729, 11.572], [1.281, 2.071, 12.074], [1.22, 8.806, 6.854], [1.646, 5.134, 12.927], [5.158, 5.379, 10.74], [9.922, 4.499, 6.118], [8.8, 5.603, 5.722], [1.813, 5.718, 7.966], [5.887, 7.891, 8.67], [10.128, 6.118, 10.998], [1.307, 3.575, 12.639], [6.376, 9.346, 12.521], [4.932, 5.23, 8.121], [3.539, 5.602, 5.899], [1.702, 9.22, 11.115], [1.79, 1.067, 13.291], [0.9, 5.006, 5.601], [4.774, 9.538, 10.433], [0.668, 8.953, 9.977], [7.682, 8.304, 10.396], [8.631, 5.6, 10.982], [4.967, 3.49, 6.207], [1.839, 7.519, 6.112], [5.91, 8.739, 18.887], [8.409, 1.913, 6.084], [7.998, 6.759, 7.959], [3.024, 1.074, 8.445], [6.205, 5.259, 20.977], [7.317, 3.509, 20.686], [4.579, 0.1, 18.408], [10.038, 0.006, 20.489], [8.757, 8.837, 18.757], [7.647, 1.76, 22.5], [3.588, 1.816, 18.115], [4.838, 1.756, 22.452], [10.037, 3.502, 20.485], [3.541, 0.006, 22.075], [3.396, 7.052, 16.305], [2.069, 0.005, 20.683], [7.318, 0.011, 20.687], [1.98, 8.779, 16.186], [0.953, 1.756, 20.966], [5.941, 5.35, 18.703], [0.955, 8.756, 20.968], [2.397, 8.757, 22.498], [2.396, 1.759, 22.492], [8.793, 3.506, 22.073], [0.955, 5.255, 20.967], [10.207, 3.44, 18.311], [5.93, 10.389, 16.885], [6.894, 2.003, 15.192], [6.206, 8.76, 20.975], [5.935, 7.235, 16.779], [10.111, 7.147, 18.368], [0.434, 5.315, 18.874], [4.789, 0.009, 20.492], [4.425, 7.177, 18.186], [2.129, 5.301, 16.498], [8.792, 0.008, 22.075], [7.649, 5.257, 22.503], [5.367, 3.305, 15.152], [10.091, 1.757, 22.445], [4.839, 5.258, 22.451], [2.067, 7.006, 20.684], [6.203, 1.759, 20.976], [3.157, 10.398, 15.366], [0.77, 1.684, 18.881], [3.541, 7.005, 22.076], [3.539, 3.506, 22.075], [10.038, 10.486, 18.316], [10.036, 7.005, 20.485], [4.839, 8.756, 22.448], [1.101, 8.663, 14.459], [2.396, 5.256, 22.497], [8.905, 1.759, 18.177], [6.091, 1.59, 18.873], [8.795, 7.006, 22.076], [7.649, 8.762, 22.502], [0.809, 10.346, 16.786], [4.45, 3.645, 18.319], [3.812, 3.981, 16.268], [4.788, 7.006, 20.492], [10.091, 5.254, 22.442], [4.788, 3.506, 20.493], [2.068, 3.508, 20.68], [10.091, 8.751, 22.444], [8.48, 7.793, 12.938], [0.872, 6.997, 16.781], [8.653, 4.276, 17.365], [3.435, 8.978, 18.013], [7.325, 8.729, 17.41], [3.316, 5.371, 18.344], [7.317, 7.01, 20.692], [7.234, 1.525, 17.137], [7.09, 5.371, 16.98], [4.251, 1.977, 14.036], [8.435, 6.957, 17.111], [2.007, 5.35, 14.459], [0.752, 8.74, 18.873], [7.791, 6.085, 12.536], [1.877, 1.696, 17.285], [8.455, 10.278, 16.637], [1.851, 9.228, 12.858], [10.168, 0.031, 14.805], [6.098, 0.039, 14.509], [8.258, 5.083, 9.272], [6.084, 3.371, 17.09], [1.077, 3.604, 16.875], [6.277, 5.09, 15.046], [4.934, 6.597, 15.27], [10.271, 7.553, 13.711]]}, "structure_after_r2SCAN": {"cell_angstrom": [10.5, 10.5, 28.0], "elements": "Si O Si Si Si O O O O Si O O Si O O O O O Si O O Si O O Si Si O Si O Si O O O O Si O O Si O Si O O O Si Si O Si Si Si O Si O O O Si O O O O O O O O Si O O O O O Si O O Hf O Hf O O O O O O Hf O O O Hf Hf O Hf O O Hf Hf Hf O O Hf O Hf O O Hf Hf Hf O Hf O O O Hf O O Hf Hf Hf O O O O O O Hf O O Hf O O O O O O O O O O Hf O O Hf Hf O O O O Li Li O Li Na Na Li O O O Li Li", "tags": "000010011100010000011100110110011101101110000110110000111001101111001000221212122212212122222111211121122122221122122121122111222221111112111111111111111111", "positions_angstrom": [[8.664, 9.329, 6.491], [10.185, 8.838, 6.43], [7.684, 6.596, 6.344], [7.259, 2.282, 8.77], [7.842, 8.777, 11.94], [2.057, 10.131, 6.412], [5.978, 1.662, 7.976], [2.673, 5.494, 11.491], [4.311, 7.482, 12.22], [2.779, 2.358, 9.353], [9.453, 3.037, 5.497], [3.985, 9.291, 7.887], [4.941, 5.082, 6.517], [10.053, 10.208, 9.83], [10.035, 4.465, 7.746], [1.264, 8.725, 8.476], [8.048, 9.364, 8.011], [1.68, 3.224, 8.544], [7.469, 8.053, 8.811], [3.906, 10.031, 12.956], [3.618, 7.268, 9.7], [3.305, 0.803, 13.893], [6.226, 5.941, 6.001], [8.746, 0.332, 5.881], [5.216, 4.378, 9.452], [3.89, 6.412, 11.043], [8.416, 2.32, 7.655], [9.213, 0.688, 10.789], [4.166, 3.174, 9.587], [5.539, 1.998, 6.431], [4.389, 0.881, 6.16], [0.253, 6.062, 12.433], [10.281, 7.573, 10.249], [7.988, 1.509, 10.014], [3.386, 0.126, 7.202], [2.227, 1.949, 10.786], [0.343, 4.999, 10.101], [2.026, 5.938, 6.365], [8.482, 10.31, 11.962], [4.764, 9.054, 12.02], [6.754, 3.756, 9.301], [6.88, 1.986, 5.508], [7.811, 8.13, 5.743], [4.512, 8.522, 9.189], [0.859, 4.606, 8.66], [10.218, 1.681, 11.619], [1.245, 2.102, 12.048], [1.22, 8.806, 6.854], [1.606, 5.179, 12.709], [5.142, 5.375, 10.726], [9.922, 4.499, 6.118], [8.8, 5.603, 5.722], [1.813, 5.718, 7.966], [5.887, 7.891, 8.67], [10.003, 6.152, 10.979], [1.233, 3.605, 12.594], [6.309, 9.112, 12.508], [4.932, 5.23, 8.121], [3.539, 5.602, 5.899], [1.774, 9.233, 10.998], [1.811, 1.102, 13.208], [0.9, 5.006, 5.601], [4.75, 9.494, 10.463], [0.653, 8.942, 9.966], [7.689, 8.323, 10.374], [8.499, 5.665, 10.965], [4.967, 3.49, 6.207], [1.839, 7.519, 6.112], [5.831, 9.077, 18.021], [8.409, 1.913, 6.084], [7.998, 6.759, 7.959], [3.024, 1.074, 8.445], [6.122, 5.586, 20.123], [7.234, 3.836, 19.833], [4.394, 0.414, 17.467], [9.955, 0.333, 19.635], [8.59, 9.099, 17.862], [7.564, 2.087, 21.647], [3.436, 2.173, 17.379], [4.756, 2.083, 21.599], [9.954, 3.829, 19.631], [3.458, 0.333, 21.222], [3.123, 7.391, 15.886], [1.986, 0.332, 19.83], [7.235, 0.338, 19.833], [1.723, 9.043, 15.996], [0.87, 2.083, 20.112], [5.903, 5.748, 17.897], [0.872, 9.083, 20.114], [2.314, 9.084, 21.644], [2.313, 2.086, 21.638], [8.71, 3.833, 21.22], [0.872, 5.582, 20.113], [10.109, 3.804, 17.527], [5.82, 10.732, 15.975], [6.946, 2.461, 14.348], [6.123, 9.087, 20.121], [5.729, 7.518, 15.946], [9.764, 7.268, 17.474], [0.616, 5.628, 18.004], [4.706, 0.336, 19.639], [4.366, 7.449, 17.532], [1.988, 5.585, 16.132], [8.709, 0.335, 21.222], [7.566, 5.584, 21.649], [5.366, 3.709, 14.387], [10.008, 2.084, 21.591], [4.756, 5.585, 21.597], [1.984, 7.333, 19.831], [6.12, 2.086, 20.122], [3.176, 10.707, 15.373], [0.596, 2.036, 18.074], [3.458, 7.332, 21.223], [3.456, 3.833, 21.222], [9.825, 10.862, 17.488], [9.953, 7.332, 19.631], [4.756, 9.083, 21.594], [1.057, 8.954, 14.172], [2.313, 5.583, 21.643], [8.766, 2.26, 17.235], [5.924, 1.976, 17.974], [8.712, 7.334, 21.222], [7.566, 9.09, 21.648], [0.642, 10.833, 16.083], [4.504, 3.866, 17.529], [3.879, 4.333, 15.585], [4.705, 7.334, 19.638], [10.008, 5.581, 21.588], [4.705, 3.833, 19.639], [1.985, 3.835, 19.826], [10.008, 9.078, 21.59], [8.561, 7.773, 12.893], [0.539, 7.12, 15.941], [8.698, 5.258, 17.08], [3.298, 9.241, 17.592], [7.162, 9.088, 16.492], [3.322, 5.567, 17.736], [7.234, 7.337, 19.838], [7.112, 1.841, 16.254], [6.98, 5.843, 16.152], [4.278, 2.062, 13.648], [8.272, 7.449, 15.964], [2.238, 5.646, 14.062], [0.581, 8.941, 17.849], [7.691, 6.027, 12.709], [1.712, 1.999, 16.503], [8.35, 10.666, 15.838], [1.9, 9.355, 12.706], [10.046, 0.143, 14.117], [6.335, 0.624, 13.481], [8.282, 5.064, 9.268], [6.208, 3.797, 16.263], [0.918, 3.866, 16.041], [6.349, 5.429, 14.138], [4.395, 6.946, 14.534], [10.364, 7.522, 13.983]]}, "run_times": ["melt and quench of 2 cells with the learned potential PET-MAD, 64 runs (156 atoms): 2,222 to 4,991 s each on 4 vCPUs (AMD EPYC, Intel Xeon).", "r²SCAN relaxation, 127 runs (156 atoms): 95 to 758 s each on 16 vCPUs (AMD EPYC, Intel Xeon).", "HSE06 single point, 4 runs (156 atoms): 324 to 595 s each on 16 vCPUs (AMD EPYC, Intel Xeon)."]}